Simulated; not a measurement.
{"formula": "Fe2Al3", "space_group": "I4/mmm", "property": "phonon-limited electrical resistivity", "method": {"name": "An attempt at harmonic phonons and their coupling to the electrons by linear response in r²SCAN, without spin–orbit coupling, and then at the Boltzmann equation, whose result our own script scales to the converged plasma energy", "program": "dft", "known_error": "In our tests it gave 0.35 to 1.6 times the measured resistivities of 37 compounds, and typically 0.85 times."}, "notes": ["Spin fluctuations are left out, and if they are strong here they would add to the resistivity.", "The remaining notes are on the crystal's structure and ground state.", "r²SCAN puts the magnetic metals Cr, Fe and Co too low in energy beside many of their compounds, so one that has been made can seem unstable, most of all where that element is among its competing phases.", "r²SCAN can give a metal moments that are too large, or that the real one lacks, and can choose the wrong order."], "caution": "Some of these results are doubtful; see the notes after them.", "structure": {"cell": {"a": 2.956, "c": 14.215}, "sites": [["Fe", "4e", 0, 0, 0.3987], ["Al", "2a", 0, 0, 0], ["Al", "4e", 0, 0, 0.1894]], "relaxed_in": "r²SCAN", "starting_structure": "a calculated one from the Alexandria database"}, "values": {"resistivity_300K_microohm_cm": null}, "ground_state": {"method": "r²SCAN", "program": "dft", "energy_above_hull_meV_per_atom": 56, "magnetic_order": "antiferromagnetic"}, "notes_on_the_results": {"notes": ["No value is given. The ground state has moments, which a run in PBEsol didn't keep, and this calculation is of the crystal without them.", "Its Fermi surface has features that are too fine for the mesh. There were 2 runs, in which the phonons' mesh, the k-points and the Fermi surface's mesh stood for supercells of the following widths. At 13, 38 and 100 Å, the Fermi surface wasn't well resolved, and λ was 0.19. At 13, 38 and 150 Å, the same happened. No larger mesh was tried, by our limits on a calculation's memory and time. The run's numbers follow all the same. They may be far off.", "The DFT code relaxed the crystal again in r²SCAN, where its volume is 2.6% smaller. Linear response gave its harmonic phonons and their coupling to the electrons, on a mesh that stands for a supercell 13 Å wide. The electrons' smearing of 0.4 eV, with which the phonons were calculated, can hide a weak charge-density wave. For the sums over the Fermi surface, the phonons and their coupling were interpolated onto a much denser mesh.", "By the Boltzmann equation, phonons give a perfect crystal 23.0 μΩ cm at 300 K, as the inverse of its mean conductivity. It is 19.4 in the plane of a and b, and 36.8 along c.", "Carriers, in r²SCAN: a plasma energy of 3.47 eV, 0.60 states per eV per atom at the Fermi level, and a root mean square speed of 0.31 × 10⁶ m/s. The plasma energy is a root mean square over directions. It is 3.83 in the plane of a and b, and 2.60 along c.", "Scattering: λ = 0.19, and λ_tr = 0.23 with each collision counted by how much it turns the current. Half of λ_tr comes from phonons under 24.8 meV. The lifetime, by Drude's formula, is 17.6 fs.", "In μΩ cm, the resistivity is 1207 λ_tr over the square of the plasma energy in eV, times 0.90 for how fully 300 K excites the phonons, and times 1.11 for the rest: the current favours the states that scatter least, and the bands change within kT of the Fermi level. With only the temperature and the phonons' excitation changed, as in Ziman's formula, it rises by 0.397% per K at 300 K, and falls to 2.33 μΩ cm at 77 K, where that formula errs high. Half of the resistivity at 77 K comes from phonons under 20.3 meV.", "The mean free path, weighted by the current, is 7.51 nm. A square wire 8 nm wide along a, the best of three directions at right angles, would have 29.0 μΩ cm, if its walls scatter every electron diffusely. Wires in other directions may differ: in our two tests on cubic metals, they gave up to 7% more in NiAl, and about twice as much in ReO₃.", "By Drude's formula, the resistivity is scaled from the plasma energy on the Fermi surface's mesh to the converged one. The mean free path isn't scaled, and its change with the mesh isn't given. With an eighth of the points on the mesh for the Fermi surface, the resistivity comes out within 1%, and the wire's differs by under 1%. The density of states on the mesh for the Fermi surface is 11% below the converged one, so λ is probably about as much too low. The figure that is given for the states at the Fermi level is the converged one, and not the mesh's. These numbers are from the run at 13, 38 and 150 Å. The phonons were calculated directly at none of the wavevectors that would double the primitive cell, so an instability there could be missed."]}, "run_times": {"this_property": ["r²SCAN single point, 2 runs (5 atoms): 6 s (144 k-points) and 9 s (1,600 k-points) on 4 vCPUs (AMD EPYC).", "r²SCAN relaxation (5 atoms, 675 k-points, 6 steps): 11 s on 4 vCPUs (AMD EPYC).", "r²SCAN DFPT electron–phonon coupling with its ground state, Boltzmann resistivity and Eliashberg equations (5 atoms, 675 k-points, 25-point q-mesh, 12,800-point fine k- and q-mesh): 29 min on 16 vCPUs (AMD EPYC).", "r²SCAN DFPT electron–phonon coupling with its ground state, Boltzmann resistivity and Eliashberg equations (5 atoms, 675 k-points, 25-point q-mesh, 43,200-point fine k- and q-mesh): 30 min on 60 vCPUs (Intel Xeon).", "Together these used 38 vCPU-hours."]}}